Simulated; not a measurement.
{"formula": "C4H9NO2S", "space_group": "P-1", "property": "spin–orbit splittings at the band edges", "method": {"name": "r²SCAN with spin–orbit coupling", "program": "dft", "known_error": "In our tests on 11 semiconductors with no atom heavier than tellurium, r²SCAN's split-off energies were typically 5% under the measured ones (in Carrier and Wei, arXiv:cond-mat/0403409), while its gaps are usually too narrow, and its spin splittings have had only one test against measurement (Sakano et al., arXiv:1205.3005)."}, "notes": ["The bands, and so the gap, were made self-consistent with spin–orbit coupling, with no atom moved.", "The crystal has an inversion, which with time reversal keeps every level twofold, so no band's spins are split.", "Coordinates of k are in the reciprocal axes of the conventional cell.", "The remaining notes are on the crystal's structure and ground state.", "In a crystal of molecules, the gap in r²SCAN+rVV10 was typically 35 to 45% narrower than by G₀W₀ in our tests."], "structure": {"cell": {"a": 5.105, "b": 5.46, "c": 11.16, "alpha": 103.32, "beta": 92.36, "gamma": 107.48}, "sites": [["C", "2i", 0.123, 0.1503, 0.1316], ["C", "2i", 0.1437, 0.9043, 0.1697], ["C", "2i", 0.1579, 0.7486, 0.3695], ["C", "2i", 0.2336, 0.9797, 0.3092], ["H", "2i", 0.0572, 0.2513, 0.8546], ["H", "2i", 0.1391, 0.1265, 0.3544], ["H", "2i", 0.2245, 0.5842, 0.3212], ["H", "2i", 0.2591, 0.8128, 0.4645], ["H", "2i", 0.2916, 0.5236, 0.7346], ["H", "2i", 0.2919, 0.7742, 0.0054], ["H", "2i", 0.3434, 0.6144, 0.1107], ["H", "2i", 0.458, 0.0776, 0.3256], ["H", "2i", 0.4557, 0.0649, 0.8781], ["O", "2i", 0.1089, 0.813, 0.8679], ["O", "2i", 0.342, 0.3033, 0.1082], ["N", "2i", 0.3455, 0.8009, 0.099], ["S", "2i", 0.2089, 0.3766, 0.6168]], "relaxed_in": "r²SCAN+rVV10", "starting_structure": "a measured one from the Crystallography Open Database"}, "values": {"r²SCAN_gap_without_the_coupling_eV": 4.62, "r²SCAN_gap_with_the_coupling_eV": 4.62, "valence_top_at": "near k = (0.5, −0.5, 0.42)", "conduction_bottom_at": "zone-boundary point k = (0, 0.5, 0)", "valence_spin_splitting_meV": 0, "valence_spin_splitting_coefficient_α_eV_Å": 0, "conduction_spin_splitting_meV": 0, "conduction_spin_splitting_coefficient_α_eV_Å": 0}, "ground_state": {"method": "r²SCAN+rVV10", "program": "dft", "energy_above_hull_meV_per_atom": 102, "magnetic_order": "none"}, "notes_on_the_results": {"notes": ["Without the coupling, neither edge is a threefold level that lies clear of the other bands, so no split-off energy is given.", "The remaining notes are on the crystal's structure and ground state.", "Its volume ends 5% smaller than in the measured structure from which it began. The calculation leaves out thermal and zero-point expansion."]}, "run_times": {"this_property": ["r²SCAN single point, 2 runs (34 atoms): 6 s (32 k-points) and 12 s (144 k-points) on 16 vCPUs (AMD EPYC).", "r²SCAN single point with band energies, 2 runs (34 atoms, 32 k-points): 9 s (bands at 51 k-points) and 11 s (bands at 130 k-points) on 16 vCPUs.", "r²SCAN+SOC single point with band energies (34 atoms, 32 k-points, with a search for the band edges over many further k-points): 19 s on 16 vCPUs (AMD EPYC).", "Together these used 15 vCPU-minutes."]}}